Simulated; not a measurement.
{"formula": "CsH3Se2O8", "space_group": "P2_1/c", "property": "elastic stiffness", "method": {"name": "r²SCAN, from the stresses under strains of about 1% with the atoms relaxed, at 0 K", "program": "dft", "known_error": "In our tests of r²SCAN on semiconductors and insulators without moments, the bulk modulus was typically 6% from the measured one (167 crystals), and the shear modulus 4%, mostly too high (57)."}, "notes": ["The constants are the independent ones, in Voigt's notation, with x along a and y in the plane of a and b.", "The first three moduli are a polycrystal's, as Hill's means of Reuss's and Voigt's bounds, and they give the sound speeds and the Debye temperature. The hydrostatic bulk modulus is a single crystal's, in the limit of zero pressure. The minimum conductivity is Cahill's estimate of what vibrations alone would carry in the same solid fully disordered, at high temperature, and isn't the crystal's.", "An elastically stable crystal can still have unstable vibrations.", "The remaining notes are on the crystal's structure and ground state.", "The gap in r²SCAN is typically 20 to 30% too narrow, by our tests."], "caution": "The crystal's structure or ground state is in some doubt; see the notes after the results.", "structure": {"cell": {"a": 7.81, "b": 13.019, "c": 8.411, "beta": 93.86}, "sites": [["Cs", "4e", 0.2251, 0.0567, 0.1666], ["H", "4e", 0.0943, 0.7443, 0.5958], ["H", "4e", 0.3316, 0.5473, 0.1129], ["H", "4e", 0.5321, 0.1512, 0.7473], ["Se", "4e", 0.2526, 0.1109, 0.6809], ["Se", "4e", 0.2448, 0.7032, 0.3181], ["O", "4e", 0.0706, 0.7038, 0.1805], ["O", "4e", 0.1072, 0.0701, 0.7911], ["O", "4e", 0.1639, 0.6576, 0.4768], ["O", "4e", 0.2223, 0.2118, 0.5741], ["O", "4e", 0.3041, 0.0167, 0.548], ["O", "4e", 0.3138, 0.679, 0.8422], ["O", "4e", 0.3903, 0.6287, 0.2489], ["O", "4e", 0.4332, 0.1215, 0.8082]], "relaxed_in": "r²SCAN", "starting_structure": "a measured one from the Crystallography Open Database"}, "values": {"bulk_modulus_GPa": 14.1, "shear_modulus_GPa": 6.5, "young_modulus_GPa": 17.0, "poisson_ratio": 0.3, "elastically_stable": true, "elastic_constants_GPa": {"C11": 24.1, "C12": 9.2, "C13": 5.2, "C22": 32.1, "C23": 8.1, "C33": 27.4, "C44": 3.6, "C55": 4.0, "C66": 8.2, "C15": -0.8, "C25": -0.9, "C35": 0.1, "C46": -0.7}, "density_g_per_cm3": 3.28, "hydrostatic_bulk_modulus_GPa": 13.9, "bulk_modulus_bounds_GPa": [13.9, 14.3], "shear_modulus_bounds_GPa": [5.8, 7.2], "universal_anisotropy_index": 1.2, "bulk_over_shear_modulus": 2.16, "young_moduli_along_x_y_z_GPa": [21.1, 27.1, 24.9], "linear_compressibilities_along_x_y_z_per_TPa": [30.0, 16.3, 26.0], "longitudinal_sound_speed_km_per_s": 2.64, "transverse_sound_speed_km_per_s": 1.41, "mean_sound_speed_km_per_s": 1.58, "debye_temperature_K": 189, "minimum_lattice_thermal_conductivity_W_per_m_K": 0.49}, "ground_state": {"method": "r²SCAN", "program": "dft", "energy_above_hull_meV_per_atom": 0, "magnetic_order": "none"}, "notes_on_the_results": {"notes": ["The remaining notes are on the crystal's structure and ground state.", "Learned potentials relaxed some other structures of this formula and put them higher, and DFT didn't calculate them, so one may still be lower."]}, "run_times": {"this_property": ["r²SCAN relaxation in a fixed cell for the elastic constants, 9 runs (56 atoms, 24 k-points): from 16 s (3 steps) to 2.3 min (7 steps) on 16 vCPUs, summing to 12 min."]}}